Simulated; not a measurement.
{"formula": "Ag2MgSiS4", "space_group": "I-42m", "property": "Seebeck coefficient against doping and temperature", "of": {"carriers": "electrons"}, "method": {"name": "Boltzmann equation at a constant relaxation time, on HSE06's bands with spin–orbit coupling, as our own script fitted them to its levels and r²SCAN's", "program": "The DFT code and BoltzTraP2 26.3.1", "known_error": "In our only tests with gaps over 1 eV in r²SCAN, on three oxides and TiCoSb, whose gaps reach 2.2 eV, it fell short of all 14 measured coefficients, typically by a third."}, "notes": ["BoltzTraP2 interpolated the bands from 174 k-points that symmetry leaves distinct, and misses further points near the edges by about 1 meV.", "Each mass is that of one parabolic band with as many electrons and the same conductivity or Seebeck coefficient.", "The values without an axis are for grains of all orientations side by side.", "While one sign of carrier conducts, the coefficient depends on how the relaxation time changes with energy, and not on its length. The second set of values has scattering in proportion to the density of states, which in doped crystals missed measurements by more, nearly always falling short, and sometimes had the wrong sign.", "The highest power factor is sought among the dopings of 10¹⁷ to 10²¹ per cm³ that give the coefficient the carriers' own sign, and leave the Fermi level within 0.5 eV of the gap.", "Doping only moves the Fermi level in the static crystal's bands, which is crude at 10²¹ per cm³. Phonon drag and polarons are left out, and whether the crystal can be so doped or so heated isn't calculated.", "The remaining notes are on the crystal's structure and ground state.", "r²SCAN puts Cu's and Ag's filled d levels too high, so such a compound's gap is typically 0.6 to 1.1 eV too narrow, and can close."], "caution": "Some of these results are doubtful; see the notes after them.", "structure": {"cell": {"a": 5.467, "c": 11.603}, "sites": [["Ag", "4d", 0, 0.5, 0.25], ["Mg", "2a", 0, 0, 0], ["Si", "2b", 0, 0, 0.5], ["S", "8i", 0.2238, 0.2238, 0.3916]], "relaxed_in": "r²SCAN", "starting_structure": "a calculated one, made by putting other elements into a structure from the Materials Project or the Crystallography Open Database and relaxing it with the learned potential PET-OMat"}, "values": {"net_doping_per_cm3": [1e+18, 1e+19, 1e+20, 1e+21], "seebeck_coefficient_microvolt_per_K": {"300 K": [-320, -141, -38, null], "600 K": [-410, -219, -74, null], "900 K": [-464, -270, -106, null]}, "seebeck_coefficient_with_scattering_by_density_of_states_microvolt_per_K": {"300 K": [-270, -103, -18, null], "600 K": [-358, -171, -39, null], "900 K": [-410, -217, -61, null]}, "seebeck_coefficient_by_axis_microvolt_per_K": {"a": {"300 K": [-319, -141, -37, null], "600 K": [-409, -219, -73, null], "900 K": [-464, -269, -105, null]}, "c": {"300 K": [-320, -141, -39, null], "600 K": [-411, -220, -75, null], "900 K": [-466, -272, -108, null]}}, "conductivity_over_relaxation_time_1e18_per_ohm_m_s": {"300 K": [0.11, 1.0, 9.0, null], "600 K": [0.1, 1.0, 8.9, null], "900 K": [0.097, 0.96, 8.6, null]}, "conductivity_over_relaxation_time_by_axis_1e18_per_ohm_m_s": {"a": {"300 K": [0.11, 1.1, 9.3, null], "600 K": [0.1, 1.0, 9.1, null], "900 K": [0.099, 0.98, 8.8, null]}, "c": {"300 K": [0.099, 0.98, 8.6, null], "600 K": [0.096, 0.94, 8.5, null], "900 K": [0.092, 0.91, 8.3, null]}}, "fermi_level_above_the_conduction_band_bottom_eV": {"300 K": [-0.03, 0.05, 0.28, null], "600 K": [-0.12, 0.02, 0.27, null], "900 K": [-0.23, -0.03, 0.25, null]}, "conductivity_mass_in_electron_masses": {"300 K": [0.27, 0.27, 0.31, null], "600 K": [0.28, 0.28, 0.32, null], "900 K": [0.29, 0.29, 0.33, null]}, "seebeck_mass_in_electron_masses": {"300 K": [0.26, 0.26, 0.27, null], "600 K": [0.26, 0.26, 0.27, null], "900 K": [0.27, 0.27, 0.28, null]}, "highest_power_factor_over_relaxation_time_1e10_W_per_m_K2_s": {"300 K": 2.1, "600 K": 5.6, "900 K": 10}, "doping_at_that_power_factor_per_cm3": {"300 K": 1e+19, "600 K": 3e+19, "900 K": 6e+19}, "seebeck_coefficient_at_that_power_factor_microvolt_per_K": {"300 K": -131, "600 K": -136, "900 K": -138}, "gap_of_these_bands_eV": 2.63}, "ground_state": {"method": "r²SCAN", "program": "dft", "energy_above_hull_meV_per_atom": 29, "magnetic_order": "none"}, "notes_on_the_results": {"notes": ["The bands are r²SCAN's, corrected by a fit to HSE06's own levels at 48 k-points. Near the edges the fit misses a point that is left out of it by about 1 meV, on average.", "The bands have a gap of 2.63 eV, against a gap of 1.98 eV in r²SCAN with spin–orbit coupling.", "Within 0.3 eV of their bottom, the conduction bands have minima at Γ (one valley).", "A null Seebeck coefficient at one doping is where the Fermi level would lie over 0.5 eV beyond the gap, which wasn't calculated."]}, "run_times": {"this_property": ["r²SCAN+SOC single point with band energies, 3 runs (8 atoms, 75 k-points): from 8 s (bands at 30 k-points) to 18 s (bands at 138 k-points) on 16 vCPUs (AMD EPYC), summing to 36 s.", "r²SCAN+SOC single point with band energies, 3 runs (8 atoms, 75 k-points): from 11 s (bands at 5 k-points) to 17 s (bands at 8 k-points) on 4 vCPUs (Intel Xeon), summing to 42 s.", "Gaussian-process model of a hybrid's correction to the bands, 3 runs: 1 to 2 s each on 4 vCPUs (AMD EPYC), summing to 5 s.", "HSE06+SOC single point with band energies, 2 runs (8 atoms, 32 k-points, light settings): 2.9 min (bands at 18 k-points) and 3.0 min (bands at 22 k-points) on 16 vCPUs (AMD EPYC).", "BoltzTraP2, band interpolation and Boltzmann transport (8 atoms, 10 bands, 174 irreducible k-points): 6 s on 4 vCPUs (AMD EPYC).", "BoltzTraP2, band interpolation and search for valleys (8 atoms, 10 bands, 174 irreducible k-points): 3 s on 4 vCPUs (AMD EPYC).", "Together these used 1.8 vCPU-hours."]}}